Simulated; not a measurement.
{"molecule": "Ir(CO)(PF3)", "what": "The cross section and rate for the ionisation of carbonyl(trifluorophosphine)iridium by electrons, with its polarisability, in the gas", "formula": "CF3IrOP", "ligands": {"CO": "carbonyl", "PF3": "trifluorophosphine"}, "about": "Each species is calculated as one molecule in vacuum, in its lowest form found. Molecules are chosen to fill series, and some have never been made.", "series": ["The ions of M(CO)(PF3), in the gas", "The ions of Ir(CO)L (L neutral), in the gas", "The ions of Ir(CO)₂₋ₙ(PF3)ₙ, in the gas"], "method": {"structure": "The lowest form found of the neutral, a doublet, from starts that the learned potential OrbMol-v2 proposed. It was relaxed in ωB97X-D3(BJ), in PySCF.", "cross_section": "The binary-encounter-Bethe (BEB) model of Kim and Rudd (Phys. Rev. A 50, 3954), a formula with no fitted constant, on the binding and kinetic energies of Hartree–Fock orbitals from PySCF 2.15.1. Those are in def2-TZVP. The level with the largest share (100%) of the orbital that ωB97X-D3(BJ)'s ion lacks is moved to ωB97M-V's vertical ionisation energy, as is any that lies above that, and the others keep Hartree–Fock's energies, which are often too deep. The rates depend strongly on those levels, so they're rougher than the peak. It's the total over all the ions that a collision gives, but leaves out excitation followed by autoionisation. Orbitals of like energies are listed together. Atoms beyond Ne have that basis uncontracted, and SBKJC core potentials, after Huo and Kim (Chem. Phys. Lett. 319, 576). Ionisation from those cores is left out.", "on_G₀W₀'s_levels": "The same sum, on ωB97X-D3(BJ)'s orbitals in that basis, with their binding energies from PySCF's G₀W₀ (density-fitted, by analytic continuation), and with no level moved. Each estimates a band of the photoelectron spectrum, without spin–orbit coupling, though beyond about 20 eV a real band often breaks up into satellites. Levels that DFT puts deeper than 40 eV only keep DFT's energies, and are marked so. A level's make-up is Löwdin's, in the free atoms' orbitals. Each spin has levels of its own, which only roughly stand for the ion's multiplets.", "dipole_and_polarisability": "ωB97M-V without its VV10 term, in PySCF, with all electrons in x2c-TZVPPall and diffuse functions. The polarisability is the electronic part alone, from the dipole in small static fields."}, "checks_against_measurements": ["On 1 measured peak cross section of a transition metal's compound, BEB on Hartree–Fock's levels is off by 0.30 Å² (2.0%), but that is too few to judge. BEB on G₀W₀'s levels is off by 9.7%.", "The rates, and the cross sections away from the peak, aren't checked.", "On 23 measured first photoelectron bands of transition metals' compounds (mostly closed shells), G₀W₀ is off by a mean of 0.25 eV (2.6%) and at most 0.7 eV, which passes the limit of 5% that was set beforehand. Their deeper levels aren't checked.", "On 16 measured polarisabilities (of hydrides, halides, three metallocenes and OsO4), ωB97M-V is off by a mean of 0.31 Å³ (3.6%), which passes the limit of 6% that was set beforehand, as do its trends. It had no case like this one, so this counts as unchecked."], "vertical_ionisation_energy_eV": {"ωB97M-V": 8.39, "PBE0-D3(BJ)": 8.43, "r²SCAN-D4": 8.49, "B2GP-PLYP-D3(BJ)": 8.63, "CCSD(T)": 8.57}, "Hartree–Fock_orbitals_[binding_eV,kinetic_eV,electrons]": [[8.0, 33.7, 1, "moved to the ionisation energy"], [9.3, 36.9, 1], [10.3, 53.6, 3], [10.8, 57.8, 1], [11.3, 54.0, 2], [11.8, 59.0, 1], [14.5, 47.6, 2], [18.0, 52.9, 4], [18.6, 90.9, 2], [19.0, 88.0, 4], [19.1, 54.5, 2], [20.3, 81.8, 4], [21.6, 67.4, 2], [22.1, 75.3, 4], [22.6, 66.7, 2], [25.7, 62.7, 2], [41.7, 78.1, 2], [45.1, 104.7, 4], [46.6, 92.6, 2], [64.0, 60.3, 2], [66.5, 59.6, 4], [113.0, 45.6, 2], [310.2, 436.2, 2], [562.7, 794.4, 2], [717.3, 1013.4, 6]], "BEB_cross_section_Å²": {"10 eV": 0.206, "12 eV": 0.866, "15 eV": 2.14, "20 eV": 4.12, "30 eV": 8.01, "50 eV": 11.8, "70 eV": 13.1, "100 eV": 13.4, "200 eV": 11.5, "500 eV": 7.27, "1000 eV": 4.55}, "its_peak": {"eV": 92, "Å²": 13.4}, "BEB_rate_coefficient_for_Maxwellian_electrons_m³_per_s": {"kT = 2 eV": {"value": 4.2e-16, "with_the_methods'_highest_and_lowest_ionisation_energies": [4e-16, 4.2e-16]}, "kT = 3 eV": {"value": 2.9e-15, "with_the_methods'_highest_and_lowest_ionisation_energies": [2.8e-15, 2.9e-15]}, "kT = 5 eV": {"value": 1.7e-14, "with_the_methods'_highest_and_lowest_ionisation_energies": [1.6e-14, 1.7e-14]}, "kT = 10 eV": {"value": 8.4e-14, "with_the_methods'_highest_and_lowest_ionisation_energies": [8.3e-14, 8.4e-14]}}, "on_G₀W₀'s_levels": {"G₀W₀_levels_[binding_eV,kinetic_eV,electrons,make-up]": [[8.1, 36.1, 1, "50% Ir 5d, 45% Ir 6s"], [8.6, 56.3, 1, "100% Ir 5d"], [8.9, 37.2, 1, "50% Ir 5d, 44% Ir 6s"], [9.0, 56.9, 1, "100% Ir 5d"], [9.5, 54.9, 3, "88% Ir 5d"], [10.0, 54.4, 2, "84% Ir 5d"], [13.1, 54.4, 2, "31% F 2p, 20% P 3s"], [16.1, 93.1, 2, "100% F 2p"], [16.5, 53.7, 4, "65% O 2p, 29% C 2p"], [16.6, 88.9, 4, "96% F 2p"], [16.8, 59.2, 2, "25% O 2p"], [17.7, 82.0, 4, "98% F 2p"], [19.0, 62.9, 2, "60% F 2p"], [19.6, 63.6, 2, "36% O 2p, 24% C 2s"], [19.8, 76.1, 4, "83% F 2p"], [22.9, 62.1, 2, "55% F 2p, 24% P 3s"], [35.6, 79.3, 2, "57% O 2s"], [38.6, 105.3, 4, "88% F 2s"], [40.0, 90.0, 2, "75% F 2s"], [58.8, 60.5, 4, "99% Ir 5p", "DFT's"], [59.4, 60.4, 2, "99% Ir 5p", "DFT's"], [102.1, 46.7, 2, "97% Ir 5s", "DFT's"], [283.6, 435.4, 2, "99% C 1s", "DFT's"], [525.9, 793.7, 2, "100% O 1s", "DFT's"], [675.4, 1012.8, 6, "100% F 1s", "DFT's"]], "BEB_cross_section_Å²": {"10 eV": 0.51, "12 eV": 1.63, "15 eV": 3.21, "20 eV": 5.9, "30 eV": 10.5, "50 eV": 14.6, "70 eV": 15.9, "100 eV": 16.0, "200 eV": 13.6, "500 eV": 8.45, "1000 eV": 5.25}, "its_peak": {"eV": 86, "Å²": 16.1}, "BEB_rate_coefficient_for_Maxwellian_electrons_m³_per_s": {"kT = 2 eV": 7.5e-16, "kT = 3 eV": 4.7e-15, "kT = 5 eV": 2.5e-14, "kT = 10 eV": 1.1e-13}, "agreement": "Its first level, at 8.09 eV, is 4% below ωB97M-V's vertical ionisation energy without its spin–orbit shift. Its peak is 21% above that on Hartree–Fock's levels, and its rate at kT = 3 eV is 60% above theirs."}, "in_ωB97M-V": {"dipole_moment_D": 0.3, "mean_polarisability_Å³": 12.6}, "atoms_in_ωB97X-D3(BJ)_Å": "Ir 0.000 0.000 0.000; C -0.800 -0.890 1.517; O -1.260 -1.427 2.403; F 0.137 1.791 -2.738; P 0.982 0.929 -1.753; F 2.158 1.925 -1.522; F 1.669 -0.007 -2.792", "run_times": ["ωB97X-D3(BJ) relaxations of a neutral species, with its vibrations, and its single points in four functionals and with spin–orbit coupling, and its ions at that structure, its Hartree–Fock orbitals and its dipole in small fields, in PySCF (7 atoms): 2,026 s on 8 vCPUs (AMD EPYC).", "ωB97X-D3(BJ) single points of a neutral and its cation, with the neutral's Hartree–Fock orbitals and G0W0 levels, in PySCF (7 atoms): 152 s on 8 vCPUs (Intel Xeon)."]}